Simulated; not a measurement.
{"formula": "Y3Pt2Au", "space_group": "P4/mmm", "property": "relaxed structure and formation energy", "method": {"name": "r²SCAN", "program": "our DFT code", "known_error": "On alloys and other crystals with few anions or none in our tests, it missed measured formation enthalpies by 0.05 eV per atom and volumes by 1.5% on average. Its competing phases and elements may have used any of our builds. Put on one zero, their energies agreed within 0.13 meV per atom in nine of ten, but about one magnetic run in fifty ended in another state."}, "notes": ["A learned potential took the relaxation's first steps, and DFT finished it. No distortion of lower symmetry was looked for, except any that an order of spins or orbitals brings, so the crystal may be unstable against one.", "The values with spin–orbit coupling rest on a further run, with no atom moved. All the others leave it out. In our tests on six compounds, our DFT code and VASP differed by 0.01 eV per atom on average in the coupling's effect on the formation energy.", "The hull is built from a list of measured and predicted phases of these elements, in the same method. Most of those were relaxed by a learned potential and then loosely by DFT, which in a few left the potential's cell as it was.", "In our tests the cohesive energies of 22 transition metals missed by 0.4 eV per atom on average, and a compound carries its elements' errors in proportion.", "The states at the Fermi level are averaged over about 0.1 eV.", "A label such as Y1 counts that element's sites, in the structure's order.", "The formation energy is relative to hcp Y (ferromagnetic in r²SCAN, unlike the real metal; the moments lower that metal by about 40 meV per Y atom), fcc Pt and fcc Au.", "Our list of phases has no other structure of this formula, so none was compared."], "structure": {"cell": {"a": 3.508, "c": 10.608}, "sites": [["Y", "1a", 0, 0, 0], ["Y", "2g", 0, 0, 0.324], ["Pt", "2h", 0.5, 0.5, 0.1636], ["Au", "1d", 0.5, 0.5, 0.5]], "relaxed_in": "r²SCAN", "before_relaxation": {"source": "a calculated one from the Alexandria database", "space_group": "P4/mmm", "cell": {"a": 3.546, "c": 10.575}, "sites": [["Y", "1a", 0, 0, 0], ["Y", "2g", 0, 0, 0.3248], ["Pt", "2h", 0.5, 0.5, 0.1639], ["Au", "1d", 0.5, 0.5, 0.5]]}}, "values": {"formation_energy_eV_per_atom": -1.157, "energy_above_hull_meV_per_atom": 67, "cohesive_energy_eV_per_atom": 5.68, "band_gap_eV": 0.0, "states_at_fermi_level_per_eV_per_atom": 0.56, "unenhanced_sommerfeld_coefficient_mJ_per_K2_per_mol_of_atoms": 1.33, "density_g_per_cm3": 10.86, "volume_Å3_per_atom": 21.76, "magnetic_order": "none", "formation_energy_with_spin_orbit_eV_per_atom": -1.142, "band_gap_with_spin_orbit_eV": 0.0, "states_at_fermi_level_with_spin_orbit_per_eV_per_atom": 0.58, "dimensions_of_bonding": 3, "is_polar": false, "nearest_neighbours_Å": {"Y–Pt": 3.01, "Y–Au": 3.1}, "neighbours": {"Y1": "8 Pt at 3.03 Å and 6 Y (2 at 3.44 and 4 at 3.51 Å)", "Y2": "4 Pt at 3.01 Å, 4 Au at 3.10 Å and 5 Y (1 at 3.44 and 4 at 3.51 Å)", "Pt": "8 Y (4 at 3.01 and 4 at 3.03 Å), 5 Pt (1 at 3.47 and 4 at 3.51 Å) and 1 Au at 3.57 Å", "Au": "8 Y at 3.10 Å, 4 Au at 3.51 Å and 2 Pt at 3.57 Å"}, "lowest_mixture_of_other_formulas": [{"formula": "Y2PtAu", "space_group": "P2_1/m", "share_of_atoms": 0.667, "formation_energy_eV_per_atom": -1.16, "structure_is_from": "Alexandria"}, {"formula": "YPt", "space_group": "Pnma", "share_of_atoms": 0.333, "formation_energy_eV_per_atom": -1.351, "structure_is_from": "the Materials Project"}], "energy_above_that_mixture_meV_per_atom": 67}, "notes_on_the_results": {"notes": ["No lower state came from starting with parallel spins."]}, "run_times": {"relaxation_and_ground_state": ["The learned potential PET-MAD, first guess at the structure, which DFT may not use (6 atoms): 15 s on 4 vCPUs (AMD EPYC).", "Our DFT code, r²SCAN single point, 5 runs (6 atoms): from 7 s (256 k-points, light settings) to 13 s (726 k-points) on 4 vCPUs, summing to 49 s.", "Our DFT code, r²SCAN relaxation (6 atoms, 288 k-points, 5 steps): 16 s on 4 vCPUs (AMD EPYC).", "Our DFT code, r²SCAN relaxation (6 atoms, 726 k-points, 5 steps): 10 s on 16 vCPUs (AMD EPYC).", "Our DFT code, r²SCAN single point with band energies (6 atoms, 324 k-points, bands at 164 k-points): 14 s on 4 vCPUs (Intel Xeon).", "Our DFT code, r²SCAN single point with density of states (6 atoms, 128 k-points, 1,024-point k-mesh for the density of states): 15 s on 4 vCPUs (Intel Xeon).", "Our DFT code, r²SCAN+SOC single point with density of states (6 atoms, 128 k-points, 1,024-point k-mesh for the density of states): 10 s on 16 vCPUs (AMD EPYC).", "Together these used 13 vCPU-minutes."]}}